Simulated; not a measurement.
{"formula": "CaPtGa2", "space_group": "Cmcm", "property": "plasma frequency and Fermi velocity", "method": {"name": "r²SCAN", "program": "The DFT code and BoltzTraP2 26.3.1", "known_error": "In our tests on 28 metals, its plasma frequencies missed the measured ones by 13% in the median and were mostly too high, most of all in the magnets Fe and FeSn, at 1.7 and 2.6 times the measured."}, "notes": ["BoltzTraP2 interpolated the bands from 1608 irreducible k-points. The sums over the Fermi surface are at 300 K, without spin–orbit coupling. The plasma frequency is Drude's, unscreened. All electrons are taken to have one mean free path λ, which isn't calculated. Correlations that make electrons heavier are left out."], "structure": {"cell": {"a": 4.269, "b": 10.27, "c": 6.948}, "sites": [["Ca", "4c", 0, 0.0722, 0.25], ["Pt", "4c", 0, 0.7897, 0.25], ["Ga", "8f", 0, 0.3558, 0.0555]], "relaxed_in": "r²SCAN", "starting_structure": "a calculated one from the Materials Cloud three-dimensional crystals database, as copied in the data set Massive Atomic Diversity"}, "values": {"plasma_frequency_eV": 5.25, "rms_fermi_velocity_1e5_m_per_s": 7.09, "resistivity_times_mean_free_path_1e-16_ohm_m2": 13.3, "lowest_plasma_frequency_eV": 4.21, "highest_plasma_frequency_eV": 5.84, "resistivity_times_mean_free_path_along_best_axis_1e-16_ohm_m2": 10.8, "resistivity_times_mean_free_path_along_worst_axis_1e-16_ohm_m2": 18.5}, "ground_state": {"method": "r²SCAN", "program": "dft", "energy_above_hull_meV_per_atom": 0, "magnetic_order": "none"}, "notes_on_the_results": {"notes": ["The plasma frequency is 5.84 eV along a, 5.55 along c and 4.21 along b, with a root mean square of 5.25.", "The resistivity times λ is 10.8 × 10⁻¹⁶ Ω m² along a, 12.8 along c and 18.5 along b, with a harmonic mean of 13.3."]}, "run_times": {"this_property": ["r²SCAN single point with band energies (8 atoms, 288 k-points, bands at 102 k-points): 11 s on 4 vCPUs (AMD EPYC).", "r²SCAN single point with band energies, 6 runs (8 atoms, 288 k-points): from 6 s (bands at 320 k-points) to 51 s (bands at 1,608 k-points) on 16 vCPUs, summing to 1.7 min.", "BoltzTraP2, band interpolation and Boltzmann transport, 4 runs (8 atoms): from 10 s (6 bands, 630 irreducible k-points) to 16 s (6 bands, 1,608 irreducible k-points) on 4 vCPUs (AMD EPYC), summing to 49 s.", "Together these used 31 vCPU-minutes."]}}